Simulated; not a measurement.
{"formula": "In6ReO12", "space_group": "R-3", "property": "Bader charges", "method": {"name": "r²SCAN, with Bader's analysis of the density", "program": "our DFT code", "known_error": "In our tests on over 100 crystals, our DFT code's and VASP's mean charges of an element differed by 0.01 e in the median, and by about 0.3 e at most, in perchlorates, where our DFT code's match a calculation with all the electrons."}, "notes": ["Sites are numbered by element in the order of the structure's list, and are given only where an element's atoms differ by 0.05 e or more.", "A Bader charge is not an oxidation state: in a salt it's usually smaller, and in an alloy it also counts how the atoms share the space.", "Our own script averages the atoms' charges, and gives any maximum of the density on a bond between two like atoms of a non-metal or metalloid to those atoms.", "The values leave out spin–orbit coupling.", "The remaining notes are on the crystal's structure and ground state.", "The magnetic orders were compared without spin–orbit coupling, which is strong on Re, and can change which is lowest.", "r²SCAN can choose the wrong magnetic order, or give one to a crystal that really has none."], "caution": "The crystal's structure or ground state is in some doubt; see the notes after the results.", "values": {"mean_charges_e": {"In": 1.99, "Re": 2.9, "O": -1.24}, "charges_of_unlike_sites_e": {"O1": -1.19, "O2": -1.28}, "mean_basin_volumes_Å3": {"In": 11.9, "Re": 9.5, "O": 12.8}}, "structure": {"cell": {"a": 9.528, "c": 8.928}, "sites": [["In", "18f", 0.0329, 0.2482, 0.645], ["Re", "3a", 0, 0, 0], ["O", "18f", 0.0155, 0.177, 0.8838], ["O", "18f", 0.0198, 0.2185, 0.3943]], "relaxed_in": "r²SCAN", "starting_structure": "a calculated one from the Materials Project"}, "ground_state": {"method": "r²SCAN", "program": "our DFT code", "energy_above_hull_meV_per_atom": 43, "magnetic_order": "antiferromagnetic"}, "notes_on_the_results": {"notes": ["The remaining notes are on the crystal's structure and ground state.", "Without a U, the gap in r²SCAN of a compound with moments on an open d shell can be several times too narrow."]}, "run_times": {"this_property": ["Our DFT code, r²SCAN single point with Bader charges (38 atoms, 80 k-points, spin-polarised): 33 s on 16 vCPUs (AMD EPYC)."]}}